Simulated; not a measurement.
{"formula": "CrGeNbO6", "space_group": "P4_2nm", "property": "magnetic ground state among collinear orders", "method": {"name": "r²SCAN+U (U = 1 eV on Cr)", "program": "dft", "known_error": "On oxides and halides with a U in our tests, it told rightly whether a magnet has a net moment or is an antiferromagnet in 158 of 184, missed measured ordered moments by 0.3 μB on average, and gave an order to 10 of 11 that really have none. Its competing phases and elements may have used one too. Put on one zero, their energies agreed within 0.13 meV per atom in nine of ten, but about one magnetic run in fifty ended in another state."}, "notes": ["The moments are spins alone, and a site's is that within a sphere whose radius is about 0.4 of its atom's shortest bond.", "In our tests on oxides, the gap in r²SCAN with a U missed measured ones by 0.5 eV on average, and was about as often too wide as too narrow."], "caution": "Some of these results are doubtful; see the notes after them.", "structure": {"cell": {"a": 4.577, "c": 8.903}, "sites": [["Cr", "2a", 0, 0, 0], ["Ge", "2a", 0, 0, 0.3323], ["Nb", "2a", 0, 0, 0.6701], ["O", "4c", 0.1901, 0.1901, 0.1723], ["O", "4c", 0.1913, 0.1913, 0.4929], ["O", "4c", 0.2053, 0.2053, 0.8294]], "relaxed_in": "r²SCAN+U (U = 1 eV on Cr)", "starting_structure": "a calculated one from the Alexandria database"}, "values": {"magnetic_order": "antiferromagnetic", "kind_of_order_is_decided_in_this_method": true, "net_moment_μB_per_formula_unit": 0.0, "site_moments_μB": {"Cr": [2.41, -2.41]}, "list_of_orders": [{"order": "spins opposed in all of the Cr–Cr pairs at 4.58 Å and half at 5.50 Å", "energy_meV_per_magnetic_atom": -4.2}, {"order": "the ground state's order (spins opposed in none of the Cr–Cr pairs at 4.58 Å and all at 5.50 Å)", "energy_meV_per_magnetic_atom": -4.2}, {"order": "spins opposed in half of the Cr–Cr pairs at 4.58 Å and half at 5.50 Å", "energy_meV_per_magnetic_atom": -3.9}, {"order": "spins opposed in none of the Cr–Cr pairs at 4.58 Å and half at 5.50 Å", "energy_meV_per_magnetic_atom": -2.2}, {"order": "parallel spins", "energy_meV_per_magnetic_atom": 0}]}, "ground_state": {"method": "r²SCAN+U", "program": "dft", "energy_above_hull_meV_per_atom": 22}, "notes_on_the_results": {"notes": ["By their coarse meshes of k-points, the list's energies can be several meV off.", "Spins are parallel out to 4.58 Å, and opposed in all of the Cr–Cr pairs at 5.50 Å and in none at 6.47 Å. The spins form alternating (001) layers, 4.5 Å apart.", "This is the lowest state found from eight collinear starts. The list's distances and energies, per Cr, are from rougher runs with fewer k-points, on the structure relaxed from parallel spins. With the full k-points, and relaxed only where that promised a gain, this state lies 4.2 meV per Cr below parallel spins. Relaxing this order promised next to no gain, so its structure is the one to which the parallel start relaxed. The list leaves out the state without moments, which lies at +2794."]}}